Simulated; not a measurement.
{"formula": "Na4Al3Ta(PO4)6", "space_group": "P1", "property": "orbital make-up of the electronic states", "method": {"name": "r²SCAN, with Löwdin's projections of the states", "program": "our DFT code", "known_error": "In our tests on 61 crystals, our DFT code and VASP agreed within 0.05 eV on a centre and 1 point on a share nine times in ten, but another choice of orbitals often changes a share by 10 to 60% of itself, and typically moves a centre by 0.1 eV, or by 0.3 for an early metal's d and 0.7 for a metal's p."}, "notes": ["Our DFT code projects the states on free atoms' orbitals, made orthogonal by Löwdin's method, and our own script averages over energy, so counts and shares are approximate.", "A shell's centre is the mean energy of the middle 80% of its filled states, over all its element's atoms, and its marks are the means around their 10% and 90% points. Its count includes its share of the bonds, so a formally empty shell has one too.", "What a shell has below the lowest energy that is counted, as in the 2s bands of N, O and F, is left out, so its count can be short.", "Energies are from the valence-band top, and states are counted down to −12 eV. A shell may have gaps between its marks, so its centre is a mean and needn't be a level. Weight in a distant band can pull a mark far out, and the centre too.", "The shares of the highest filled and the lowest empty state are means over any states that are degenerate with them. Those within 0.3 eV can differ, since a flatter band nearby can outweigh that state.", "The rest of the states lies in shells that aren't named, such as most elements' outer s, or in no orbital, as between the atoms. Most metals' empty p shells aren't projected on, so their neighbours' counts and shares take in part of that weight.", "These states are calculated without spin–orbit coupling, which would split Ta 5d.", "The remaining notes are on the crystal's structure and ground state.", "In a wide-gap oxide of Ti, V, Nb, Ta, Mo or W, the gap in r²SCAN is typically 0 to 15% below the measured edge of absorption, by our tests."], "values": {"filled_shells": {"Al 3p": {"electrons_per_atom": 0.8, "centre_eV": -5.72, "lower_mark_eV": -8.4, "upper_mark_eV": -2.7}, "Ta 5d": {"electrons_per_atom": 2.4, "centre_eV": -5.06, "lower_mark_eV": -8.7, "upper_mark_eV": -2.0}, "P 3p": {"electrons_per_atom": 1.1, "centre_eV": -5.42, "lower_mark_eV": -7.1, "upper_mark_eV": -2.6}, "O 2p": {"electrons_per_atom": 5.1, "centre_eV": -3.08, "lower_mark_eV": -7.0, "upper_mark_eV": -0.7}}, "shares_within_0.3_eV_of_the_valence_band_top_percent": {"O 2p": 98, "the rest": 1}, "shares_within_0.3_eV_of_the_conduction_band_bottom_percent": {"Ta 5d": 70, "O 2p": 21, "P 3p": 3, "the rest": 6}, "shares_of_the_highest_filled_state_percent": {"O 2p": 99, "the rest": 1}, "shares_of_the_lowest_empty_state_percent": {"Ta 5d": 71, "O 2p": 19, "P 3p": 3, "the rest": 7}}, "structure": {"cell": {"a": 8.493, "b": 8.491, "c": 8.681, "alpha": 60.5, "beta": 60.63, "gamma": 60.04}, "sites": [["Na", "1a", 0, 0, 0], ["Na", "1a", 0.0997, 0.7515, 0.7421], ["Na", "1a", 0.364, 0.3597, 1.0122], ["Na", "1a", 0.6307, 0.2813, 0.2369], ["Al", "1a", 0.2563, 0.893, 0.3176], ["Al", "1a", 0.7599, 0.4037, 0.8032], ["Al", "1a", 0.9632, 0.6061, 0.1907], ["Ta", "1a", 0.4763, 0.1111, 0.6714], ["P", "1a", 0.0678, 0.2922, 0.0048], ["P", "1a", 0.1395, 0.2155, 0.4954], ["P", "1a", 0.3685, 0.7026, 0.01], ["P", "1a", 0.5715, 0.5168, 0.5035], ["P", "1a", 0.6544, 0.9963, 0.0054], ["P", "1a", 0.8768, 0.784, 0.4863], ["O", "1a", 0.0446, 0.8059, 0.4834], ["O", "1a", 0.0494, 0.4688, 0.026], ["O", "1a", 0.0992, 0.1069, 0.1681], ["O", "1a", 0.1233, 0.3916, 0.3209], ["O", "1a", 0.1662, 0.0361, 0.4748], ["O", "1a", 0.1951, 0.6849, 0.0116], ["O", "1a", 0.2508, 0.2637, 0.8301], ["O", "1a", 0.3279, 0.1831, 0.5178], ["O", "1a", 0.3346, 0.7341, 0.1815], ["O", "1a", 0.3907, 0.6892, 0.4855], ["O", "1a", 0.3979, 0.8845, 0.8366], ["O", "1a", 0.4689, 0.9802, 0.163], ["O", "1a", 0.5422, 0.5231, 0.9827], ["O", "1a", 0.5451, 0.3433, 0.5071], ["O", "1a", 0.5907, 0.4586, 0.692], ["O", "1a", 0.6304, 0.0393, 0.8201], ["O", "1a", 0.6835, 0.1701, 0.9894], ["O", "1a", 0.6996, 0.9754, 0.5038], ["O", "1a", 0.75, 0.5397, 0.3392], ["O", "1a", 0.8238, 0.6194, 0.6557], ["O", "1a", 0.8374, 0.8224, 0.018], ["O", "1a", 0.8944, 0.3223, 0.9693], ["O", "1a", 0.9084, 0.774, 0.3025], ["O", "1a", 0.9752, 0.2418, 0.675]], "relaxed_in": "r²SCAN", "starting_structure": "a calculated one from the Materials Project"}, "ground_state": {"method": "r²SCAN", "program": "our DFT code", "energy_above_hull_meV_per_atom": 2, "magnetic_order": "none"}, "run_times": {"this_property": ["Our DFT code, r²SCAN single point with density of states (38 atoms, 4×4×4 k-mesh, 576-point k-mesh for the density of states): 5.3 min on 16 vCPUs (Intel Xeon)."]}}